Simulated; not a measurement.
{"property": "core-level binding energies and their shifts (XPS)", "surface": "bare CoSi₂(111), ending in a Si–Co–Si trilayer", "species": "O2 (oxygen), after a reaction on the surface. It is split into 2 × O (bonded to the surface's Si). Within the adsorbate 1 O–O bond opened. Within the slab 3 Co–Si bonds opened and 4 Co–Si bonds formed.", "structure_from": "r²SCAN+rVV10 in our DFT code relaxed it, after a search with a learned potential. That search was for the whole adsorbate and met this product on the way, so other products may lie lower, and the barrier to it wasn't calculated. In that functional it lies at -6.03 eV from the clean slab and the free adsorbate.", "series": ["Core levels of the products of the adsorption of light diatomic gases on bare CoSi₂(111), ending in a Si–Co–Si trilayer, changing the molecule", "Core levels of the products of the adsorption of oxidants on bare CoSi₂(111), ending in a Si–Co–Si trilayer, changing the oxidant", "Core levels of the products of the adsorption of O2 on bare silicides and aluminides, changing the compound"], "slab": "The slab was cut from the bulk crystal, with 3 Si–Co–Si trilayers. The lowest is held at the bulk's places. Here its cell has 54 Si, 27 Co and 2 O in all, on 1.10 nm², which makes 0.91 of the added species per nm².", "definition": "A binding energy is the energy that takes one electron out of that atom's core shell, with the other electrons relaxed and the nuclei held, as in the main line of an X-ray photoelectron spectrum (XPS). It counts from the Fermi level. For a shift from a gas, the clean face's work function is added. A shift is this line less the other, so that a positive one is a higher binding energy. Its initial-state part is the change in the depth of the shell's Kohn–Sham level without a hole, and its final-state part is the rest, which is negative where the hole is better screened. Satellites, multiplets and vibrations are left out.", "method": "Plane-wave PAW DFT in VASP 6.6.1, in r²SCAN, RPBE and PBEsol, all on that one structure, with a cutoff of 450 eV, real-space projectors, Gaussian smearing of 0.15 eV, a shifted 3×3 mesh, and the Coulomb kernel cut off across the vacuum. The PAW files are Si_GW, Co and O. Each energy is the difference of two self-consistent total energies, with and without the hole (ΔSCF). The hole is spherical and has no spin, and the rest of the core is frozen. The runs have no spin. The electron goes to the Fermi level. Our own classical correction, for a charge and its mirror image with the calculated dipole, takes out the repulsion of the hole's periodic images. Charges are Bader's, from critic2, and count the hole's own. They're only a rough guide to a shift, since a hole makes its atom's basin swell, and the border between two atoms of one element moves easily. So a species' gain of Bader electrons overstates what the hole draws from the slab, most of all where its atom is bonded to the surface. A bond here is a distance within about 0.4 Å of the sum of two covalent radii.", "scale": "The calculation gives only differences, so each functional is made to match one measured line of each element, which no shift depends on: O 1s at 539.9 eV in H2O gas (as given by Ozaki et al., 2016); Si 2p3/2 at 107.1 eV in SiH4 gas (our estimate from the 107.3 eV that Ozaki et al., 2016 give for Si 2p, which we take for the doublet's centre); Co 2p3/2 at 778.06 eV from the Fermi level in CoTe₂ (as given by Shelke et al., 2025).", "known_errors": "Our lab check was on faces of metals, clean and with atoms or small molecules. r²SCAN missed 19 measured shifts of the substrate's own top atoms by 0.07 eV on average, or 20% of their mean size (RPBE by 0.06 eV and PBEsol by 0.06 eV), and by 0.1 at most, and had the right sign in 15 of the 15 of 0.2 eV or more. It missed 34 binding energies by 0.20 eV on average, or 0.05% (RPBE by 0.26 eV and PBEsol by 0.27 eV), and by 0.7 at most. In a change of those from one species or surface to another it missed by 0.29 eV, or 23% of the changes' mean size. That met our own marks. It had no case like this one, with such a species on this sort of substrate, so these values' errors may be larger. The scale of Co is set in a metallic crystal, and carries over to other materials less well. On such scales r²SCAN's binding energies of gases were off from measurements by -0.1 to +0.1 eV for Sn, -1.2 to -0.3 eV for Ti, -1.1 to -0.3 eV for Cr, +0.3 to +0.4 eV for Fe and +0.2 to +0.9 eV for Co (at most 0.3%), and no other element was tested. A distance between such a line and another element's has that error too, and shifts between like compounds should be surer. On the molecules by which we chose the PAW files, r²SCAN's shifts differed on average from those of all-electron PySCF, whose whole core relaxes, by 0.03 eV for O (2%; 8 molecules; 0.05 eV in the final-state part alone), 0.18 eV for Si (7%; 6 molecules; 0.11 eV in the final-state part alone) and 0.04 eV for Co (5%; 2 molecules; 0.17 eV in the final-state part alone). In tests on Al, Cu or Ru, a line moved by 0.02 eV on average and 0.07 at most with the holes twice as far apart, at the same coverage (6 holes, in PBEsol); by 0.01 eV on average and 0.02 at most with a finer k-mesh (6 holes, in PBEsol); by 0.04 eV on average and 0.14 at most with a cutoff of 600 eV and exact projectors (6 holes, in r²SCAN). At the top of a tall species the holes' distance moved one by 0.11 eV. No thicker slab of a metal was tested. No shift of a surface species from a free molecule was checked against measurements, and such a one also has the error of the face's vacuum level. The lines are for this coverage, and include the field of the species in the other cells. In three PBEsol tests outside metals, a quarter of the coverage moved a line by 0.14 to 0.37 eV, or 14 to 27% of the species' change to the vacuum level. A line also depends on its structure: bonds 0.02 Å shorter moved one molecule's Hf 4f by 0.22 eV.", "substrate": {"about": "Its own lines are of a hole in a supercell of 81 atoms of the bulk crystal, at the slab's calculated lattice. The scales' crystals have lattices of their own, so even a pure metal's line can differ a little from the one that sets its scale.", "binding_energy_eV": {"Co 2p3/2": {"r²SCAN": 778.54, "RPBE": 778.61, "PBEsol": 778.59}, "Si 2p3/2": {"r²SCAN": 99.39, "RPBE": 99.5, "PBEsol": 99.58}}, "clean_face's_work_function_eV": {"r²SCAN": 5.29, "RPBE": 5.06, "PBEsol": 5.2}, "work_function_with_the_species_in_r²SCAN_eV": 4.94}, "lines": [{"line": "O 1s", "atom": "O1", "which_is": "O, bonded to 2 Si of the surface", "atoms_like_it_with_itself": 2, "bond_lengths_ang": {"surface Si": [1.67, 1.68]}, "height_over_the_clean_face's_outermost_heavy_atom_ang": -0.3, "binding_energy_eV": {"r²SCAN": 530.17, "RPBE": 530.18, "PBEsol": 530.4}, "shifts": [{"from": "free H2O's O bonded to 2 H", "eV": {"r²SCAN": -4.44, "RPBE": -4.66, "PBEsol": -4.3}, "initial-state_part_in_r²SCAN_eV": 0.75, "final-state_part_in_r²SCAN_eV": -5.19}], "in_r²SCAN": {"bader_charge_without_and_with_the_hole_e": [-1.62, -1.0], "species'_gain_of_bader_electrons_with_the_hole": 0.4, "correction_for_the_hole's_images_already_included_eV": 0.0}}, {"line": "Si 2p3/2", "atom": "Si2", "which_is": "surface Si bonded to 4 Co and 2 Si, and to O of the species", "atoms_like_it_with_itself": 2, "bond_lengths_ang": {"Co": [2.25, 2.32, 2.45, 2.5], "Si": [2.5, 2.59], "species O": [1.68]}, "height_over_the_clean_face's_outermost_heavy_atom_ang": -1.3, "binding_energy_eV": {"r²SCAN": 100.1, "RPBE": 100.14, "PBEsol": 100.2}, "shifts": [{"from": "the substrate's own line", "eV": {"r²SCAN": 0.71, "RPBE": 0.64, "PBEsol": 0.63}, "initial-state_part_in_r²SCAN_eV": 0.51, "final-state_part_in_r²SCAN_eV": 0.2}], "in_r²SCAN": {"bader_charge_without_and_with_the_hole_e": [1.18, 0.38], "correction_for_the_hole's_images_already_included_eV": 0.0}}, {"line": "Si 2p3/2", "atom": "Si3", "which_is": "surface Si bonded to 2 Co and Si, and to O of the species", "atoms_like_it_with_itself": 2, "bond_lengths_ang": {"Co": [2.21, 2.26], "Si": [2.45], "species O": [1.67]}, "height_over_the_clean_face's_outermost_heavy_atom_ang": 0.2, "binding_energy_eV": {"r²SCAN": 99.23, "RPBE": 99.31, "PBEsol": 99.45}, "shifts": [{"from": "the substrate's own line", "eV": {"r²SCAN": -0.16, "RPBE": -0.19, "PBEsol": -0.13}, "initial-state_part_in_r²SCAN_eV": -0.06, "final-state_part_in_r²SCAN_eV": -0.1}], "in_r²SCAN": {"bader_charge_without_and_with_the_hole_e": [1.11, 0.47], "correction_for_the_hole's_images_already_included_eV": 0.0}}], "agreement_of_the_functionals": {"shifts_whose_sign_they_agree_on": 3, "shifts_whose_sign_they_disagree_on": 0, "their_mean_span": "0.17 eV, or 9% of the shifts' mean size"}, "clean_face's_top_atoms'_binding_energies_in_r²SCAN_eV": ["Si bonded to 3 Co and 3 Si, 0.0 Å deep: 98.54", "Si bonded to 4 Co and 3 Si, 1.4 Å deep: 99.23", "Si bonded to 4 Co, 2.9 Å deep: 99.33"], "structure": {"about": "In Å, with z along the outward normal. The atoms with lines are numbered, and the rest of the species and the slab's nearest atoms follow.", "cell_ang": [[11.259, 0.0, 0.0], [-5.629, 9.75, 0.0], [0.0, 0.0, 18.0]], "atoms": ["O1 0.00 0.00 0.00", "Si2 -2.60 2.24 -0.97", "Si3 1.53 -0.39 0.52", "O -1.22 2.13 -0.01", "Si -0.79 3.65 0.52", "Si -0.59 -1.24 -0.97", "Co 3.06 1.02 -0.25", "Co -4.38 1.02 -0.35", "Co 1.35 -2.52 -0.20", "Co -2.57 2.07 -3.28", "Si 3.11 -1.21 -1.16", "Co -2.73 4.56 -0.20", "Co -2.60 -0.09 -1.89", "Si -4.49 3.18 0.36", "Si -2.60 4.28 -2.56", "Si -4.55 1.05 -2.65", "Si 1.38 2.21 -1.12", "Si -0.68 1.02 -2.81", "Si -2.95 -0.29 0.62", "Co 1.18 4.27 -0.25", "Si 3.29 -3.18 0.66", "Co -2.54 -2.18 -0.35", "Si -0.72 -3.34 0.36", "Si 4.96 -0.05 0.33", "Si -0.72 5.42 -1.16", "Co -0.72 -1.14 -3.28"]}, "run_times": ["the ground state of a slab in VASP, in PBEsol and then RPBE and then r²SCAN (83 atoms): 1,042 s on 16 vCPUs (Intel Xeon).", "a core hole of a slab in VASP, in PBEsol and then RPBE and then r²SCAN, 3 runs (83 atoms): 824 to 1,192 s each on 16 vCPUs (AMD EPYC)."]}